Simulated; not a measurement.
{"formula": "CaZnOSe", "space_group": "P6_3mc", "property": "Seebeck coefficient against doping and temperature", "of": {"carriers": "electrons"}, "method": {"name": "Boltzmann equation at a constant relaxation time, on HSE06's bands with spin–orbit coupling, as our own script fitted them to its levels and r²SCAN's", "program": "The DFT code and BoltzTraP2 26.3.1", "known_error": "In our only tests with gaps over 1 eV in r²SCAN, on three oxides and TiCoSb, whose gaps reach 2.2 eV, it fell short of all 14 measured coefficients, typically by a third. Our checks add no k-points between the lines that a note describes, so a value can occasionally be off by several times what they show, above all where many bands cross near an edge, as in a supercell."}, "notes": ["Each mass is that of one parabolic band with as many electrons and the same conductivity or Seebeck coefficient.", "The values without an axis are for grains of all orientations side by side.", "While one sign of carrier conducts, the coefficient depends on how the relaxation time changes with energy, and not on its length. The second set of values has scattering in proportion to the density of states, which in doped crystals missed measurements by more, nearly always falling short, and sometimes had the wrong sign.", "The highest power factor is sought among the dopings of 10¹⁷ to 10²¹ per cm³ that give the coefficient the carriers' own sign, and leave the Fermi level within 0.5 eV of the gap.", "Doping only moves the Fermi level in the static crystal's bands, which is crude at 10²¹ per cm³. Phonon drag and polarons are left out, and whether the crystal can be so doped or so heated isn't calculated.", "The remaining notes are on the crystal's structure and ground state.", "The gap in r²SCAN is typically 20 to 30% too narrow, by our tests."], "caution": "Some of these results are doubtful; see the notes after them.", "structure": {"cell": {"a": 3.862, "c": 11.58}, "sites": [["Ca", "2b", "1/3", "2/3", 0], ["Zn", "2a", 0, 0, 0.2161], ["O", "2a", 0, 0, 0.0522], ["Se", "2b", "1/3", "2/3", 0.3035]], "relaxed_in": "r²SCAN", "starting_structure": "a calculated one, made by putting other elements into a structure from the Materials Project or the Crystallography Open Database and relaxing it with the learned potential PET-OMat"}, "values": {"net_doping_per_cm3": [1e+18, 1e+19, 1e+20, 1e+21], "seebeck_coefficient_microvolt_per_K": {"300 K": [-305, -129, -34, null], "600 K": [-395, -206, -68, null], "900 K": [-450, -257, -98, null]}, "seebeck_coefficient_with_scattering_by_density_of_states_microvolt_per_K": {"300 K": [-260, -92, -15, null], "600 K": [-345, -158, -33, null], "900 K": [-395, -203, -52, null]}, "seebeck_coefficient_by_axis_microvolt_per_K": {"a": {"300 K": [-305, -129, -34, null], "600 K": [-394, -205, -66, null], "900 K": [-449, -256, -97, null]}, "c": {"300 K": [-306, -130, -36, null], "600 K": [-397, -208, -70, null], "900 K": [-453, -260, -101, null]}}, "conductivity_over_relaxation_time_1e18_per_ohm_m_s": {"300 K": [0.12, 1.2, 9.7, null], "600 K": [0.11, 1.1, 9.5, null], "900 K": [0.11, 1.1, 9.3, null]}, "conductivity_over_relaxation_time_by_axis_1e18_per_ohm_m_s": {"a": {"300 K": [0.13, 1.3, 10, null], "600 K": [0.12, 1.2, 10, null], "900 K": [0.11, 1.1, 9.8, null]}, "c": {"300 K": [0.1, 0.98, 8.6, null], "600 K": [0.096, 0.95, 8.5, null], "900 K": [0.092, 0.91, 8.2, null]}}, "fermi_level_above_the_conduction_band_bottom_eV": {"300 K": [-0.02, 0.06, 0.31, null], "600 K": [-0.11, 0.03, 0.3, null], "900 K": [-0.21, -0.02, 0.28, null]}, "conductivity_mass_in_electron_masses": {"300 K": [0.24, 0.24, 0.29, null], "600 K": [0.25, 0.25, 0.3, null], "900 K": [0.26, 0.27, 0.3, null]}, "seebeck_mass_in_electron_masses": {"300 K": [0.23, 0.23, 0.25, null], "600 K": [0.23, 0.23, 0.25, null], "900 K": [0.24, 0.24, 0.25, null]}, "highest_power_factor_over_relaxation_time_1e10_W_per_m_K2_s": {"300 K": 1.9, "600 K": 5.3, "900 K": 9.5}, "doping_at_that_power_factor_per_cm3": {"300 K": 9e+18, "600 K": 3e+19, "900 K": 5e+19}, "seebeck_coefficient_at_that_power_factor_microvolt_per_K": {"300 K": -134, "600 K": -138, "900 K": -138}, "gap_of_these_bands_eV": 3.11}, "ground_state": {"method": "r²SCAN", "program": "dft", "energy_above_hull_meV_per_atom": 24, "magnetic_order": "none"}, "notes_on_the_results": {"notes": ["The bands are r²SCAN's, corrected by a fit to HSE06's own levels at 32 k-points. Near the edges the fit misses a point that is left out of it by about 1 meV, on average.", "The bands have a gap of 3.11 eV, against a gap of 2.62 eV in r²SCAN with spin–orbit coupling.", "Within 0.3 eV of their bottom, the conduction bands have minima at Γ (one valley).", "The sums count the calculated bands' states within 1.2 eV of the band edges, with BoltzTraP2's limit on the Fermi function's argument (fd._FD_XMAX) set to 60. For the second set, our script finds the mean squared velocity at each energy in bins of 0.005 meV, on up to eight randomly shifted k-meshes.", "BoltzTraP2 interpolated the bands from 84 k-points that symmetry leaves distinct, and misses further points near the edges by about 1 meV. The crystal's lattice planes lie up to 11.6 Å apart, so each k-point near a band edge was put on a line of 16 across the zone, at right angles to those planes. As a check, the sums were repeated with lines of half as many, and with a Fourier series that is smoother from one line to the next, each time with other random shifts. That changes the given tables of Seebeck coefficients and conductivities by 2% or less, with a coefficient's size taken as at least 86 μV/K and at most 500.", "A null Seebeck coefficient at one doping is where the Fermi level would lie over 0.5 eV beyond the gap, which wasn't calculated."]}, "run_times": {"this_property": ["r²SCAN+SOC single point with band energies, 2 runs (8 atoms, 72 k-points): 10 s (bands at 27 k-points) and 25 s (bands at 42 k-points) on 16 vCPUs (Intel Xeon).", "r²SCAN+SOC single point with band energies, 3 runs (8 atoms, 72 k-points): from 18 s (bands at 6 k-points) to 24 s (bands at 3 k-points) on 4 vCPUs (Intel Xeon), summing to 63 s.", "Gaussian-process model of a hybrid's correction to the bands, 3 runs: 1 to 2 s each on 4 vCPUs (Intel Xeon), summing to 4 s.", "HSE06+SOC single point with band energies, 2 runs (8 atoms, 50 k-points, light settings): 1.9 min (bands at 4 k-points) and 2.9 min (bands at 18 k-points) on 16 vCPUs (Intel Xeon).", "r²SCAN+SOC single point with band energies (8 atoms, 72 k-points, bands at 32 k-points): 32 s on 16 vCPUs (Intel Xeon).", "BoltzTraP2, band interpolation and Boltzmann transport, 3 runs (8 atoms, 14 bands): from 27 s to 34 s (both of those: 84 irreducible k-points) on 4 vCPUs (Intel Xeon), summing to 92 s.", "BoltzTraP2, band interpolation and search for valleys (8 atoms, 14 bands, 58 irreducible k-points): 4 s on 4 vCPUs (Intel Xeon).", "Together these used 1.8 vCPU-hours."]}}